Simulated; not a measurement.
{"material": "amorphous Zr₀.₈Al₀.₂O₁.₉ on Ge", "family": "amorphous insulators on silicon, germanium and other cubic channels", "design": {"channel": "Ge", "host": "Zr", "guest": "Al", "share": 0.2, "nitrogen": 0}, "what": "band alignment of amorphous Zr₀.₈Al₀.₂O₁.₉ and Ge(001), as the mean of 10 stacks", "method": "A stack is periodic, with two abrupt interfaces on Ge(001), and has no native oxide, interlayer, hydrogen or fixed charge. The insulator has just enough extra anions to take the electrons of the faces' cut bonds. The insulator was melted and quenched between the faces by the learned potential PET-MAD, with every mass set to 25 u, under restraints that keep the channel whole, its back bonds free of anions, the anions apart and the film unpolarised. Then r²SCAN relaxed it for up to about eight steps at one k-point, with the channel's inner planes held, and lined up the two sides by the potentials at their atoms. The insulator's edges are medians over 6 cells of the glass alone, which PET-MAD quenched and r²SCAN relaxed. They are from PBE0 with 1/ε∞ of exact exchange, in one snapshot of PET-MAD's zero-point and 300 K vibrations. The channel's edges are HSE06's at r²SCAN's lattice, with the valence edge raised as spin–orbit coupling raises r²SCAN's. The code is our DFT code, but for the channel's lattice and spin–orbit shift and the glass's ε∞, which are VASP's. The optical permittivity is from r²SCAN in VASP.", "check_against_measurements": {"summary": "This method failed its check, against internal photoemission from one group on 12 channels and photoemission from seven groups on silicon. Between channels, a change in the insulator's conduction edge over the channel's valence edge was 0.68 eV off (root mean square), where 0.5 was allowed and predicting no change gives 0.70. A change of insulator was 0.69 eV off for electrons, against 0.64, and 0.87 for holes, against 0.92. Without silica, both were about twice as far off as predicting no change. Against internal photoemission, the conduction edges of insulators other than silica lay 0.5 eV too low on silicon, on average, and 0.5 eV too high on germanium. Barriers for holes were 0.7 eV too high on average, and Al₂O₃'s and HfO₂'s on silicon 0.9 to 2.3 eV too high. Nine of the alloy channels weren't compared, SiGe among them. The channel's gap, which the barrier for electrons subtracts, is unchecked, as are the density, the permittivity and the bonds.", "properties": {}}, "caveats": ["The potential feels no long-range field, and it sets where the ions near the interface end up, and so the interface's dipole. Melting eight pairs again in r²SCAN moved their mean barriers by up to 0.7 eV, and the standard errors leave that out.", "A stack has a gap if r²SCAN gives it over 0.3 eV at its one k-point. The others are averaged in, and the mean is unsound if they are the majority.", "By our own rule, a cell is partly crystallised if its cations' strongest Bragg peak is over half a perfect crystal's. Glassy ones have 0.15 to 0.4 of it, and some lie between.", "The hybrid's gaps of these glasses can miss those of real films by about 2 eV either way. Silica's is 9.9 eV against a measured 8.9 (Afanas'ev and Stesmans, 2000)."], "percent_of_stacks_with_a_gap": 90.0, "channel_gap_ev": 0.618, "values": {"electron_barrier_ev": 2.214, "hole_barrier_ev": 2.964, "insulator_gap_ev": 5.797, "density_g_cm3": 4.822, "optical_permittivity": 4.134}, "standard_errors_of_sampling": {"electron_barrier_ev": 0.107, "hole_barrier_ev": 0.104, "insulator_gap_ev": 0.071, "density_g_cm3": 0.031, "optical_permittivity": 0.022}, "standard_deviation_between_stacks_ev": 0.289, "with_the_glass_edges_from": {"r2scan": {"electron_barrier_ev": 1.604, "hole_barrier_ev": 2.08}, "hse06": {"electron_barrier_ev": 1.968, "hole_barrier_ev": 2.818}, "dielectric_dependent_pbe0_at_rest": {"electron_barrier_ev": 2.32, "hole_barrier_ev": 3.173}}, "partly_crystallised_but_counted_with_the_rest": {"stacks": "0 of 10", "cells_of_the_glass": "0 of 6"}, "definitions": "The barrier for holes is the channel's valence edge less the insulator's, and that for electrons is the insulator's conduction edge less the channel's. By our own rule, the glass's valence edge passes over one filled level for every 20 anions, which in oxides usually puts it 0.2 to 0.7 eV under the highest, and with nitrogen can put it further. Its conduction edge passes over up to as many empty levels that are spread over fewer than ten atoms.", "run_times": ["r²SCAN and HSE06 on the channel's crystal in our DFT code (8 atoms): 44 s on 16 vCPUs (Intel Xeon).", "melt, quench and vibrations of the glass with PET-MAD, 6 runs (116 atoms): 927 to 3,151 s each on 4 vCPUs (AMD EPYC, Intel Xeon).", "r²SCAN relaxation of the glass in our DFT code, 6 runs (116 atoms): 116 to 660 s each on 16 vCPUs (AMD EPYC, Intel Xeon).", "levels of the glass in our DFT code, once with HSE06 and twice with dielectric-dependent PBE0, 6 runs (116 atoms): 345 to 671 s each on 16 vCPUs (AMD EPYC, Intel Xeon).", "melt and quench of the insulator on the channel with PET-MAD, 10 runs (220 atoms): 418 to 1,483 s each on 16 vCPUs (AMD EPYC, Intel Xeon).", "r²SCAN relaxation of the stack in our DFT code, 10 runs (220 atoms): 241 to 523 s each on 16 vCPUs (Intel Xeon)."]}